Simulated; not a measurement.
{"material": "amorphous Hf₅₆Si₂₆La₁₈ oxide", "nominal_atomic_percent": {"Hf": 19.24, "La": 6.19, "O": 65.64, "Si": 8.93}, "how_its_cells_were_made": "The learned potential PET-MAD-S 1.6 cooled 6 melts of about 98 atoms (starting temperature 4200 to 4500 K) at 93 to 99 K/ps, with its pressure corrected to DFT's, to 45% of their starting temperature, and then to 300 K in a few ps. VASP, in r²SCAN+rVV10 without spin, then relaxed each glass's atoms and volume at 0 K. Springs kept the hot anions from pairing. So fast a quench leaves more disorder than a real glass has, and the composition may really crystallise or unmix.", "cell": "Number 3 of 6. One cell's values scatter about the glass's.", "atoms_in_the_cell": {"Hf": 19, "La": 6, "O": 65, "Si": 9}, "structure": {"method": "A learned potential's quench, last relaxed in r²SCAN+rVV10 by our DFT code.", "cubic_cell_side_angstrom": 11.055, "positions_angstrom": {"Hf": [[1.46, 5.72, 2.75], [6.5, 2.72, 0.68], [4.64, 10.3, 6.05], [5.97, 2.31, 3.95], [3.13, 2.84, 5.67], [4.63, 7.99, 3.69], [3.16, 8.1, 0.08], [9.82, 8.22, 2.42], [1.07, 5.56, 6.6], [4.44, 10.75, 1.49], [7.69, 5.91, 3.94], [6.82, 10.38, 3.67], [9.55, 4.85, 1.55], [10.48, 10.97, 0.34], [6.07, 1.95, 7.86], [1.72, 9.7, 3.39], [4.46, 4.82, 3.27], [10.71, 3.5, 4.52], [5.74, 4.92, 6.33]], "La": [[8.77, 5.48, 7.92], [0.47, 2.89, 8.74], [2.0, 2.31, 2.06], [3.87, 4.9, 9.73], [9.64, 10.68, 7.69], [5.96, 8.63, 9.27]], "O": [[2.42, 0.53, 9.24], [5.86, 6.41, 3.12], [1.82, 6.52, 10.78], [4.59, 9.67, 10.87], [9.07, 4.48, 3.66], [0.26, 8.28, 4.16], [4.01, 1.34, 0.3], [6.43, 4.26, 4.5], [4.77, 6.11, 7.81], [10.43, 7.44, 9.71], [5.81, 3.57, 2.31], [2.42, 8.91, 9.53], [1.52, 2.71, 4.55], [0.45, 1.25, 7.02], [9.6, 9.33, 6.01], [4.43, 8.7, 7.4], [0.24, 4.03, 2.43], [10.61, 5.07, 10.91], [2.34, 3.01, 10.22], [5.75, 11.04, 7.55], [8.4, 9.36, 9.19], [8.15, 1.55, 7.69], [3.18, 8.76, 2.0], [9.67, 1.13, 9.78], [3.99, 2.7, 3.73], [2.44, 6.95, 6.81], [7.46, 6.0, 6.03], [9.21, 3.54, 9.08], [0.88, 5.32, 4.59], [9.11, 0.86, 1.49], [10.49, 6.87, 6.44], [10.3, 1.63, 3.77], [4.36, 2.25, 8.85], [0.59, 5.44, 8.65], [2.92, 4.52, 1.95], [8.87, 10.15, 3.31], [3.35, 9.26, 4.69], [10.51, 4.07, 6.46], [5.4, 0.45, 4.61], [6.67, 4.02, 7.83], [0.82, 1.14, 0.52], [8.97, 7.51, 4.27], [4.84, 6.95, 5.49], [1.49, 10.0, 7.33], [6.0, 0.91, 2.07], [2.83, 0.17, 2.59], [1.04, 10.84, 4.83], [9.19, 8.81, 0.53], [8.25, 3.57, 0.91], [4.62, 7.04, 10.5], [0.23, 9.73, 1.89], [0.04, 6.78, 1.9], [5.3, 2.63, 6.1], [0.17, 10.2, 9.58], [3.88, 4.68, 5.26], [3.2, 6.57, 3.34], [3.05, 0.75, 6.24], [7.05, 1.89, 9.87], [8.5, 6.51, 2.04], [6.08, 9.14, 5.01], [7.85, 7.0, 9.75], [5.47, 4.01, 10.79], [5.69, 9.33, 2.43], [7.79, 1.27, 3.9], [2.18, 3.86, 7.17]], "Si": [[1.65, 10.16, 8.96], [0.37, 6.18, 10.09], [4.01, 7.22, 6.84], [3.3, 1.72, 9.95], [8.97, 8.12, 10.11], [8.52, 2.1, 9.21], [10.16, 8.01, 5.33], [9.15, 0.77, 3.09], [1.48, 0.23, 6.29]]}}, "density": {"method": "The volume that VASP's r²SCAN+rVV10 gave after the learned potential's quench.", "known_error": "It was 4% from the measured density (root mean square) in 45 oxide glasses and dense films.", "g_per_cm3": 6.78}, "thermal_conductivity": {"method": "Calculated by the harmonic theory of Allen and Feldman, in r²SCAN+rVV10 without spin, by our plane-wave PAW DFT code. That relaxed the cell's atoms again at its volume, to 0.003 eV/Å, and found its force constants by perturbation theory, at 500 eV and Γ. They were interpolated to 4×4×4 wavevectors, with the long-ranged forces of the Born charges. A mode's diffusivity sums its couplings to the others by the heat flux, and we gave that sum's delta function a Gaussian's standard deviation of 1.2 meV, which is four spacings of the lower half of the modes. The modes have Bose–Einstein statistics, and the structure is frozen at every temperature. Anharmonicity, the long free paths of sound waves, any electrons' heat and a film's interfaces are left out.", "known_error": "It usually reads low, and it failed its check on films. For about 55 bulk oxide glasses at room temperature, it gave a median 0.8 of the measured value, and 0.65 to 1.1 for eight in ten. About a quarter of those were measured as diffusivities, which we multiplied by our own heat capacities. For 19 oxide and nitride films the median was 0.8 too, but that range was 0.5 to 1.6, and it predicted the changes between one laboratory's films no better than assuming none. In–Zn and In–Ga–Zn oxides read 0.45 to 0.75, and no oxide of Hf or Zr could be checked. Other temperatures are nearly unchecked, and the cold values can be much lower still, as Si₃N₄'s was at 100 K.", "at_300_k_w_per_m_k": 0.621, "along_x_y_and_z_at_300_k_w_per_m_k": [0.642, 0.651, 0.572], "by_temperature_w_per_m_k": {"100 K": 0.331, "150 K": 0.44, "200 K": 0.52, "250 K": 0.579, "300 K": 0.621, "400 K": 0.677, "500 K": 0.709, "600 K": 0.729}}, "dielectric_response": {"method": "Perturbation theory in r²SCAN+rVV10 by our DFT code, on a shifted 2×2×2 mesh, with the ions' part from the harmonic modes at Γ. One soft mode can dominate that part in a cell.", "known_error": "These weren't themselves checked against measurements. In 356 oxide cells both constants were a median 2% above those of a method in VASP, whose static constant erred by about 25% against measured oxides. That one was 1.6 to 1.8 times too high for five of nine films with much La or Zr, and only 0.4 to 0.6 of the four highest measured constants, those of Nb₂O₅, SrTa₂O₆, LaLuO₃ and a bismuth borate.", "electronic_dielectric_constant": 3.61, "static_dielectric_constant": 14.8, "mean_born_charges_e": {"Hf": 4.7, "La": 4.19, "O": -2.24, "Si": 3.47}}, "run_times": ["r²SCAN+rVV10 relaxation, perturbation theory with a field and Allen–Feldman sums in our DFT code (99 atoms): 795 s on 16 vCPUs (AMD EPYC)."]}